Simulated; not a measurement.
{"formula": "Ag6ZnF12", "space_group": "R-3", "property": "magnetic moments under pressure", "method": {"name": "r²SCAN, from cells of slightly less and more volume with the shape and atoms relaxed, at 0 K", "program": "dft", "known_error": "In our tests of r²SCAN on three strongly magnetic metals, the net moment's fall with pressure was within 12% of the measured one in two of them, but three times too small in YFe₂, and in 29 crystals whose d ln m/d ln V was 1 or more, another meta-GGA found no magnetic order in half, and typically differed by a factor of two in the rest."}, "notes": ["The remaining notes are on the crystal's structure and ground state.", "Without a U, r²SCAN can turn an insulating oxide or halide with moments into a metal.", "r²SCAN can give a metal moments that are too large, or that the real one lacks, and can choose the wrong order."], "caution": "Some of these results are doubtful; see the notes after them.", "structure": {"cell": {"a": 10.129, "c": 9.11}, "sites": [["Ag", "18f", 0.0535, 0.2564, 0.6562], ["Zn", "3a", 0, 0, 0], ["F", "18f", 0.0196, 0.2379, 0.4088], ["F", "18f", 0.0432, 0.1853, 0.8817]], "relaxed_in": "r²SCAN", "starting_structure": "a calculated one from the Alexandria database"}, "values": {"log_moment_slope_with_log_volume": 0.07, "hydrostatic_bulk_modulus_GPa": 67.3}, "ground_state": {"method": "r²SCAN", "program": "dft", "energy_above_hull_meV_per_atom": 18, "magnetic_order": "ferromagnetic"}, "notes_on_the_results": {"notes": ["With 2% less and more volume (steps of 0.02 in ln V), and the shape and atoms relaxed, in the same magnetic order, the pressure changes by +1.46 and −1.23 GPa, which is a bulk modulus of 67.3 GPa. Each 1% of volume changes a by 0.47% and c by 0.05%.", "The integral of the spin density's size, which is 0.23 μB per atom, changes by −0.16% when squeezed and by +0.12% when stretched, so d ln m/d ln V is 0.07. The net moment doesn't change.", "Its elastic constants didn't settle whether the structure is mechanically stable, and these results are for it with its symmetry kept."]}, "run_times": {"this_property": ["r²SCAN relaxation in a fixed cell, 5 runs (19 atoms, 325 k-points, spin-polarised): from 27 s (1 step) to 63 s (4 steps) on 16 vCPUs (AMD EPYC), summing to 3.8 min."]}}